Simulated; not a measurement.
{"material": "amorphous Hf₅₄Zr₂₆Al₁₅La₅ oxide", "nominal_atomic_percent": {"Al": 5.17, "Hf": 18.62, "La": 1.72, "O": 65.52, "Zr": 8.97}, "how_its_cells_were_made": "The learned potential PET-MAD-S 1.6 cooled 6 melts of about 100 atoms (starting temperature 4300 to 4500 K) at 94 to 99 K/ps, with its pressure corrected to DFT's, to 45% of their starting temperature, and then to 300 K in a few ps. VASP, in r²SCAN+rVV10 without spin, then relaxed each glass's atoms and volume at 0 K. Springs kept the hot anions from pairing. So fast a quench leaves more disorder than a real glass has, and the composition may really crystallise or unmix.", "cell": "Number 3 of 6. One cell's values scatter about the glass's.", "atoms_in_the_cell": {"Al": 4, "Hf": 19, "La": 2, "O": 65, "Zr": 9}, "structure": {"method": "A learned potential's quench, last relaxed in r²SCAN+rVV10 by our DFT code.", "cubic_cell_side_angstrom": 10.772, "positions_angstrom": {"Al": [[1.99, 7.36, 3.15], [8.25, 8.69, 2.06], [2.08, 5.62, 7.71], [1.2, 0.97, 0.1]], "Hf": [[3.56, 1.48, 5.5], [9.92, 3.38, 0.58], [0.38, 2.49, 8.34], [7.24, 0.37, 0.66], [2.46, 8.1, 10.19], [5.13, 6.35, 8.13], [10.75, 6.57, 1.23], [4.21, 0.34, 10.66], [4.76, 8.19, 2.72], [8.68, 3.39, 5.25], [6.02, 8.19, 10.67], [7.36, 7.71, 5.3], [9.28, 1.31, 2.7], [9.79, 9.57, 10.34], [8.08, 5.23, 2.8], [5.51, 4.92, 0.29], [2.45, 4.29, 10.17], [8.01, 4.72, 8.71], [10.29, 7.53, 7.9]], "La": [[2.05, 3.53, 2.75], [4.65, 5.06, 5.03]], "O": [[1.46, 8.38, 8.23], [4.13, 3.1, 3.67], [9.07, 5.15, 0.9], [10.67, 10.77, 3.65], [2.14, 6.17, 9.42], [5.49, 6.78, 1.29], [8.13, 8.49, 0.12], [2.24, 4.53, 4.87], [8.4, 9.1, 3.88], [1.78, 3.95, 8.18], [6.48, 4.2, 1.92], [2.95, 9.11, 3.23], [9.02, 10.28, 1.53], [6.88, 3.58, 4.37], [4.38, 7.75, 9.4], [6.66, 3.63, 9.91], [5.96, 10.22, 10.07], [9.47, 9.32, 8.34], [6.52, 6.3, 9.74], [0.48, 8.5, 2.7], [0.46, 9.98, 6.09], [0.25, 1.78, 1.59], [5.27, 1.0, 4.51], [4.32, 4.7, 9.31], [5.51, 1.41, 1.12], [6.73, 6.4, 3.93], [6.78, 1.61, 7.69], [3.57, 6.03, 6.93], [2.04, 1.23, 4.11], [9.59, 3.4, 9.38], [2.05, 7.25, 1.21], [8.82, 1.32, 4.78], [4.14, 9.05, 0.85], [3.67, 6.66, 3.47], [1.21, 2.63, 10.25], [6.52, 9.2, 1.82], [8.99, 7.1, 2.34], [0.83, 4.74, 0.67], [9.06, 6.34, 8.75], [4.3, 2.97, 6.54], [7.53, 9.85, 6.32], [9.21, 3.37, 2.84], [8.46, 0.32, 9.79], [8.44, 2.01, 0.88], [0.56, 5.99, 6.98], [3.53, 10.6, 6.58], [3.69, 4.18, 1.0], [7.26, 0.88, 2.84], [6.19, 7.24, 6.74], [8.79, 4.09, 7.02], [9.17, 5.28, 4.55], [1.15, 7.42, 4.84], [9.34, 7.67, 6.01], [0.83, 5.79, 2.98], [0.56, 0.57, 9.17], [9.78, 1.49, 7.14], [0.03, 7.76, 10.32], [2.86, 10.09, 9.53], [2.67, 0.89, 1.18], [5.8, 8.9, 4.39], [4.02, 1.91, 9.45], [0.79, 10.08, 0.62], [10.77, 3.2, 5.06], [6.25, 4.69, 7.51], [1.63, 1.56, 6.85]], "Zr": [[1.62, 10.38, 2.53], [0.48, 5.42, 5.02], [1.94, 10.29, 7.7], [10.45, 8.78, 4.62], [5.83, 2.49, 2.9], [6.87, 10.59, 4.59], [0.23, 1.19, 5.38], [5.36, 2.9, 8.29], [8.27, 0.3, 7.79]]}}, "density": {"method": "The volume that VASP's r²SCAN+rVV10 gave after the learned potential's quench.", "known_error": "It was 4% from the measured density (root mean square) in 45 oxide glasses and dense films.", "g_per_cm3": 7.49}, "thermal_conductivity": {"method": "Calculated by the harmonic theory of Allen and Feldman, in r²SCAN+rVV10 without spin, by our plane-wave PAW DFT code. That relaxed the cell's atoms again at its volume, to 0.003 eV/Å, and found its force constants by perturbation theory, at 500 eV and Γ. They were interpolated to 4×4×4 wavevectors, with the long-ranged forces of the Born charges. A mode's diffusivity sums its couplings to the others by the heat flux, and we gave that sum's delta function a Gaussian's standard deviation of 1.2 meV, which is four spacings of the lower half of the modes. The modes have Bose–Einstein statistics, and the structure is frozen at every temperature. Anharmonicity, the long free paths of sound waves, any electrons' heat and a film's interfaces are left out.", "known_error": "It usually reads low, and it failed its check on films. For about 55 bulk oxide glasses at room temperature, it gave a median 0.8 of the measured value, and 0.65 to 1.1 for eight in ten. About a quarter of those were measured as diffusivities, which we multiplied by our own heat capacities. For 19 oxide and nitride films the median was 0.8 too, but that range was 0.5 to 1.6, and it predicted the changes between one laboratory's films no better than assuming none. In–Zn and In–Ga–Zn oxides read 0.45 to 0.75, and no oxide of Hf or Zr could be checked. Other temperatures are nearly unchecked, and the cold values can be much lower still, as Si₃N₄'s was at 100 K.", "at_300_k_w_per_m_k": 0.795, "along_x_y_and_z_at_300_k_w_per_m_k": [0.798, 0.791, 0.796], "by_temperature_w_per_m_k": {"100 K": 0.383, "150 K": 0.535, "200 K": 0.651, "250 K": 0.735, "300 K": 0.795, "400 K": 0.871, "500 K": 0.913, "600 K": 0.938}}, "dielectric_response": {"method": "Perturbation theory in r²SCAN+rVV10 by our DFT code, on a shifted 2×2×2 mesh, with the ions' part from the harmonic modes at Γ. One soft mode can dominate that part in a cell.", "known_error": "These weren't themselves checked against measurements. In 356 oxide cells both constants were a median 2% above those of a method in VASP, whose static constant erred by about 25% against measured oxides. That one was 1.6 to 1.8 times too high for five of nine films with much La or Zr, and only 0.4 to 0.6 of the four highest measured constants, those of Nb₂O₅, SrTa₂O₆, LaLuO₃ and a bismuth borate.", "electronic_dielectric_constant": 4.24, "static_dielectric_constant": 18.2, "mean_born_charges_e": {"Al": 2.94, "Hf": 4.95, "La": 4.29, "O": -2.46, "Zr": 5.05}}, "run_times": ["r²SCAN+rVV10 relaxation, perturbation theory with a field and Allen–Feldman sums in our DFT code (99 atoms): 673 s on 16 vCPUs (AMD EPYC)."]}